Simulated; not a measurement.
{"formula": "CaP6N12H4", "space_group": "Cmce", "property": "spin–orbit splittings at the band edges", "method": {"name": "r²SCAN with spin–orbit coupling", "program": "dft", "known_error": "In our tests on 11 semiconductors with no atom heavier than tellurium, r²SCAN's split-off energies were typically 5% under the measured ones (in Carrier and Wei, arXiv:cond-mat/0403409), while its gaps are usually too narrow, and its spin splittings have had only one test against measurement (Sakano et al., arXiv:1205.3005)."}, "notes": ["The bands, and so the gap, were made self-consistent with spin–orbit coupling, with no atom moved.", "The crystal has an inversion, which with time reversal keeps every level twofold, so no band's spins are split.", "The remaining notes are on the crystal's structure and ground state.", "The gap in r²SCAN is typically 20 to 30% too narrow, by our tests."], "values": {"r²SCAN_gap_without_the_coupling_eV": 4.78, "r²SCAN_gap_with_the_coupling_eV": 4.78, "valence_top_at": "Γ", "conduction_bottom_at": "Γ", "valence_spin_splitting_meV": 0, "valence_spin_splitting_coefficient_α_eV_Å": 0, "conduction_spin_splitting_meV": 0, "conduction_spin_splitting_coefficient_α_eV_Å": 0}, "structure": {"cell": {"a": 8.618, "b": 4.91, "c": 22.331}, "sites": [["Ca", "4a", 0, 0, 0], ["P", "8f", 0, 0.0816, 0.2869], ["P", "16g", 0.164, 0.0051, 0.5936], ["N", "8f", 0, 0.0998, 0.4311], ["N", "8f", 0, 0.0968, 0.7725], ["N", "16g", 0.1501, 0.009, 0.3307], ["N", "16g", 0.1946, 0.185, 0.0728], ["H", "16g", 0.2548, 0.001, 0.6904]], "relaxed_in": "r²SCAN", "starting_structure": "a calculated one from the Materials Project"}, "ground_state": {"method": "r²SCAN", "program": "dft", "energy_above_hull_meV_per_atom": 0, "magnetic_order": "none"}, "notes_on_the_results": {"notes": ["Without the coupling, the valence edge at Γ has three levels within 273 meV. With it, the second pair of levels there lies 235 meV lower than the first, and the third 273 meV lower. The closest fit to one threefold level has a split-off energy of under 1 meV. That doesn't count as a value, since unrelated levels can fit so small an energy by chance.", "Without the coupling, the conduction edge isn't a threefold level that lies clear of the other bands, so it gets no split-off energy."]}, "run_times": {"this_property": ["r²SCAN+SOC single point with band energies (46 atoms, 25 k-points, with a search for the band edges over many further k-points): 24 s on 16 vCPUs (AMD EPYC)."]}}